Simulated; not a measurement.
{"formula": "PuSn2Sb", "space_group": "P4/mmm", "property": "Mössbauer parameters", "of": {"nucleus": "121Sb"}, "method": {"name": "r²SCAN+rVV10", "program": "dft", "known_error": "In our tests its isomer shifts missed 16 measured ones by 0.5 mm/s on average, and its quadrupole couplings missed 83 measured ones of various elements, three of them Sb's, by 10% in the median."}, "notes": ["The parameters are for atoms at rest. Velocities are for the γ ray of 37.13 keV. The coupling is eQVzz, for the ground level's tabulated quadrupole moment Q of −543 mb (Stone, IAEA, INDC(NDS)-0833, 2021).", "The hyperfine field rests on the calculated magnetic order, leaves out its orbital and dipolar parts, and isn't given as a value. At Sb in Pd₂MnSb it was 15% too large (Phys. Rev. C 13, OSTI 7362589).", "The isomer shift is against InSb, from the density at the nucleus by a straight line that is fitted to the measured shifts of 16 sites. In our tests that line put InSb itself at +0.47 mm/s, and not at zero. How well it ranks similar crystals hasn't been tested.", "Spin–orbit coupling is left out, which can move the gradients at and beside Pu, Sn and Sb. In our tests it moved some heavy elements' by next to nothing, and Bi's in Bi₂Se₃ by over half.", "The gradients are those of the magnetic state, whose order, uneven filling of the orbitals or slight distortion can give a site a gradient or an asymmetry that the structure's symmetry forbids.", "The remaining notes are on the crystal's structure and ground state.", "A partly filled 5f shell has several states in r²SCAN, and a calculation can end in one that is up to 0.1 eV per atom above the lowest, with another gap and another ranking of the magnetic orders. In our tests, r²SCAN's volumes for metals with moments on plutonium ran from 6% too small to 10% too large.", "The ground state's moments on plutonium are the spins alone, without the orbital moments that spin–orbit coupling brings. The real moments on plutonium, and their order, may be quite different, and in many such metals they vanish.", "DFT can miss strong correlation in the 5f bands of plutonium, so the real states at the Fermi level may be quite different.", "r²SCAN+rVV10 can give a metal moments that are too large, or that the real one lacks, and can choose the wrong order."], "caution": "The crystal's structure or ground state is in some doubt; see the notes after the results.", "values": {"sites": {"Sb": {"isomer_shift_mm_per_s": -1.38, "quadrupole_coupling_mm_per_s": -12.73, "Vzz_1e21_V_per_m2": 29.0, "asymmetry": 0.01, "Vzz_axis": "along c", "contact_hyperfine_field_T": null}}}, "structure": {"cell": {"a": 4.563, "c": 4.873}, "sites": [["Pu", "1a", 0, 0, 0], ["Sn", "2e", 0, 0.5, 0.5], ["Sb", "1c", 0.5, 0.5, 0]], "relaxed_in": "r²SCAN+rVV10", "starting_structure": "a calculated one from the Alexandria database"}, "ground_state": {"method": "r²SCAN+rVV10", "program": "dft", "energy_above_hull_meV_per_atom": 11, "magnetic_order": "antiferromagnetic"}, "notes_on_the_results": {"notes": ["At Sb the calculation gives a contact hyperfine field of zero.", "By Löwdin's projections, Sb's valence shell holds 1.53 s and 3.14 p electrons, of which the p orbital along the axis of Vzz holds 0.92 electrons, and the two across it 1.11 each on average. These counts move charge from anions to cations, so they compare only between sites with like neighbours, and to about 0.03 electron. In our tests an imbalance of under 0.2 electron followed the gradient poorly. In a few test crystals an s electron was worth about −19 mm/s of shift, and a p electron +1.", "The remaining notes are on the crystal's structure and ground state.", "In its magnetic order, a distortion strains the crystal by up to 0.9%, which is averaged out in the structure that is given.", "Spin–orbit coupling takes the ground state's density of states at the Fermi level from 0.68 to 0.88 per eV per atom. So large a change may come from a sharp peak, and is then unreliable."]}, "run_times": {"this_property": ["r²SCAN+rVV10 single point with electric field gradients, 2 runs (8 atoms, spin-polarised): 52 s (900 k-points) and 72 s (2,002 k-points) on 16 vCPUs.", "r²SCAN+rVV10 single point (8 atoms, 448 k-points, spin-polarised): 52 s on 16 vCPUs (Intel Xeon).", "Together these used 47 vCPU-minutes."]}}